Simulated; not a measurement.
{"formula": "CoMn2O6", "space_group": "C2/m", "property": "Bader charges", "method": {"name": "r²SCAN+U+rVV10 (U = 2.3 eV on Co and 1.7 eV on Mn), with Bader's analysis of the density", "program": "our DFT code", "known_error": "In our tests on over 100 crystals, our DFT code's and VASP's mean charges of an element differed by 0.01 e in the median, and by about 0.3 e at most, in perchlorates, where our DFT code's match a calculation with all the electrons."}, "notes": ["Sites are numbered by element in the order of the structure's list, and are given only where an element's atoms differ by 0.05 e or more.", "A Bader charge is not an oxidation state: in a salt it's usually smaller, and in an alloy it also counts how the atoms share the space.", "Our own script averages the atoms' charges, and gives any maximum of the density on a bond between two like atoms of a non-metal or metalloid to those atoms.", "The remaining notes are on the crystal's structure and ground state.", "In our tests on oxides, the gap in r²SCAN with a U missed measured ones by 0.5 eV on average, and was about as often too wide as too narrow.", "r²SCAN+U+rVV10 can choose the wrong magnetic order, or give one to a crystal that really has none."], "structure": {"cell": {"a": 10.08, "b": 2.85, "c": 6.614, "beta": 102.86}, "sites": [["Co", "2a", 0, 0, 0], ["Mn", "4i", 0.3341, 0, 0.6686], ["O", "4i", 0.0381, 0, 0.2905], ["O", "4i", 0.294, 0, 0.3728], ["O", "4i", 0.3746, 0, 0.9621]], "relaxed_in": "r²SCAN+U+rVV10 (U = 2.3 eV on Co and 1.7 eV on Mn)", "starting_structure": "a calculated one from the Alexandria database"}, "values": {"mean_charges_e": {"Co": 1.68, "Mn": 2.0, "O": -0.95}, "charges_of_unlike_sites_e": {"O1": -0.94, "O2": -1.0, "O3": -0.89}, "mean_basin_volumes_Å3": {"Co": 6.8, "Mn": 6.8, "O": 12.0}}, "ground_state": {"method": "r²SCAN+U+rVV10", "program": "our DFT code", "energy_above_hull_meV_per_atom": 122, "magnetic_order": "ferromagnetic"}, "run_times": {"this_property": ["Our DFT code, r²SCAN+U+rVV10 single point with Bader charges (9 atoms, 640 k-points, spin-polarised): 29 s on 16 vCPUs (AMD EPYC)."]}}